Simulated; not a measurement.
{"formula": "ZnSb", "space_group": "Pbca", "property": "sound speeds, the Debye temperature, and rough estimates of the thermal conductivity", "method": {"name": "Christoffel's equation for sound, starting from the crystal as relaxed in PBE+D3", "program": "dft", "run_in": "PBE+D3", "by_quantity": ["Debye temperature, longitudinal speed of sound, transverse speed of sound: PBE+D3, from the elastic constants"], "in_general": "The elastic constants, from strained cells in the ground state's own method, give the speeds and the Debye temperature. Cahill's model gives the conductivity of a glass, and Slack's formula a rough one for the crystal, with no scattering calculated and the anharmonicity guessed from Poisson's ratio. In our test on 51 measured crystals, with r²SCAN's elastic constants, Slack's was typically off by a factor of 2.6, either way. The ground state's own program gives the stresses. Our own scripts fit the elastic constants to them, and apply the published formulas."}, "structure": {"cell": {"a": 6.173, "b": 7.686, "c": 8.062}, "sites": [["Zn", "8c", 0.0429, 0.1068, 0.1277], ["Sb", "8c", 0.1433, 0.5846, 0.89]], "relaxed_in": "PBE+D3", "starting_structure": "a measured one from the Crystallography Open Database"}, "values": {"longitudinal_sound_speed_of_a_polycrystal_in_km/s": 3.85, "shear_sound_speed_of_a_polycrystal_in_km/s": 2.17, "Debye_mean_of_the_sound_speeds_in_km/s": 2.4, "highest_sound_speed_in_any_direction_in_km/s": 4.07, "lowest_sound_speed_in_any_direction_in_km/s": 1.69, "acoustic_impedance_of_a_polycrystal_in_MRayl": 25.0, "Debye_temperature_from_the_elastic_constants_in_K": 248, "least_lattice_thermal_conductivity_at_300_K_by_Cahill's_model_in_W/(m_K)": 0.52, "lattice_thermal_conductivity_at_300_K_by_Slack's_formula_in_W/(m_K)": 2.7}, "notes_on_the_results": {"notes": ["Sound, from the elastic constants by the DFT code's PBE+D3: in a polycrystal 3.85 km/s lengthwise and 2.17 in shear, from a bulk modulus of 55.8 GPa, a shear modulus of 30.6 GPa and a density of 6.50 g/cm³. Its acoustic impedance is 25.0 MRayl.", "The three waves' speeds in km/s are 3.81, 2.55 and 2.26 along a; 4.03, 2.26 and 1.69 along b; 3.86, 2.55 and 1.69 along c. Over all directions they range from 1.69 to 4.07.", "Debye temperature: 248 K, from a mean speed of 2.40 km/s, which is over the single crystal's directions and weights the slowest waves most.", "Cahill's model gives 0.52 W/(m K) at 300 K for the conductivity that its lattice would have as a glass, which is roughly the least that it could have.", "Slack's formula gives 2.7 W/(m K) at 300 K, for 16 atoms in the primitive cell and a Grüneisen parameter of 1.59, which is only guessed from Poisson's ratio, 0.27. No scattering of phonons was calculated."]}, "run_times": {"this_calculation": ["PBE+D3 relaxation in a fixed cell for the elastic constants, 6 runs (16 atoms, 891 k-points): from 2.2 min to 2.9 min (both of those: 5 steps) on 16 vCPUs (AMD EPYC), summing to 15 min."]}}